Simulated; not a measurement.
{"formula": "La5RhIn2", "space_group": "Pbam", "property": "orbital make-up of the electronic states", "method": {"name": "r²SCAN, with Löwdin's projections of the states", "program": "our DFT code", "known_error": "In our tests on 61 crystals, our DFT code and VASP agreed within 0.05 eV on a centre and 1 point on a share nine times in ten, but another choice of orbitals often changes a share by 10 to 60% of itself, and typically moves a centre by 0.1 eV, or by 0.3 for an early metal's d and 0.7 for a metal's p."}, "notes": ["Our DFT code projects the states on free atoms' orbitals, made orthogonal by Löwdin's method, and our own script averages over energy, so counts and shares are approximate.", "A shell's centre is the mean energy of the middle 80% of its filled states, over all its element's atoms, and its marks are the means around their 10% and 90% points. Its count includes its share of the bonds, so a formally empty shell has one too.", "Energies are from the Fermi level, and states are counted down to −12 eV, or −17 for La 5d, In 5s and In 5p. A shell may have gaps between its marks, so its centre is a mean and needn't be a level. Weight in a distant band can pull a mark far out, and the centre too.", "Densities of states are of both spins, and are converged to about 5%, except beside narrow peaks and in dips. Those at the Fermi level are averaged over about 0.1 eV, so beside a steep edge they take in its tail.", "The rest of the states lies in shells that aren't named, such as most elements' outer s, or in no orbital, as between the atoms. Most metals' empty p shells aren't projected on, so their neighbours' counts and shares take in part of that weight.", "The d shell of La is wide enough to take in part of the neighbours' states, so its weight in the filled states and at the Fermi level can be too high.", "The f shell of La is empty in the free atom, so its count is mixed in from other states, and its weight in the filled states and at the Fermi level depends much on the projection.", "These states are calculated without spin–orbit coupling, which would split In 5p."], "values": {"filled_shells": {"La 5d": {"electrons_per_atom": 2.1, "centre_eV": -1.41, "lower_mark_eV": -3.9, "upper_mark_eV": -0.2}, "La 4f": {"electrons_per_atom": 0.1, "centre_eV": -1.33, "lower_mark_eV": -3.3, "upper_mark_eV": -0.2}, "Rh 4d": {"electrons_per_atom": 8.3, "centre_eV": -2.8, "lower_mark_eV": -3.1, "upper_mark_eV": -2.2}, "In 5s": {"electrons_per_atom": 1.2, "centre_eV": -5.17, "lower_mark_eV": -5.6, "upper_mark_eV": -4.2}, "In 5p": {"electrons_per_atom": 2.2, "centre_eV": -1.04, "lower_mark_eV": -2.1, "upper_mark_eV": -0.3}}, "states_at_the_fermi_level_per_eV_per_atom": 0.94, "mean_states_per_eV_per_atom_in_ranges_from_the_fermi_level": {"−1.5 to 0 eV": 0.9, "−0.3 to 0 eV": 0.99, "0 to 0.3 eV": 0.98, "0 to 1.5 eV": 1.19}, "shares_at_the_fermi_level_percent": {"La 5d": 64, "In 5p": 17, "La 4f": 7, "Rh 4d": 2, "the rest": 9}, "states_at_the_fermi_level_per_eV_per_atom_of_its_element": {"La 5d": 0.97, "La 4f": 0.099, "Rh 4d": 0.18, "In 5s": 0.014, "In 5p": 0.65}}, "structure": {"cell": {"a": 8.217, "b": 12.659, "c": 4.96}, "sites": [["La", "2a", 0, 0, 0], ["La", "4g", 0.1301, 0.3016, 0], ["La", "4h", 0.1869, 0.5719, 0.5], ["Rh", "2c", 0, 0.5, 0], ["In", "4h", 0.0808, 0.8321, 0.5]], "relaxed_in": "r²SCAN", "starting_structure": "a calculated one from the Alexandria database"}, "ground_state": {"method": "r²SCAN", "program": "our DFT code", "energy_above_hull_meV_per_atom": 9, "magnetic_order": "none"}, "notes_on_the_results": {"notes": ["Within 1.5 eV of the Fermi level the density of states, per eV and atom and averaged over about 0.1 eV, is highest (1.48) at the upper end of that range. Within 1.5 eV of the Fermi level it is lowest (0.45) at −1.35 eV."]}, "run_times": {"this_property": ["Our DFT code, r²SCAN single point with density of states (16 atoms, 105 k-points, 624-point k-mesh for the density of states): 67 s on 16 vCPUs (AMD EPYC)."]}}